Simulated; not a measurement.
{"material": "amorphous P₀.₅Si₀.₅O₁.₃₇N₀.₅₉ on GaN", "family": "amorphous insulators on GaN and silicon carbide", "design": {"channel": "GaN", "host": "P", "guest": "Si", "share": 0.5, "nitrogen": 0.3}, "what": "one cell of amorphous P₀.₅Si₀.₅O₁.₃₇N₀.₅₉", "formula": "N24O54P20Si20", "method": "Quenched from the melt with the learned potential PET-MAD, which also gave the vibrations, and relaxed with its cell in r²SCAN (our DFT code). The gap with vibrations is from one snapshot, so its difference from the gap at rest is noisy. A gap is at Γ. It passes over one filled level for every 20 anions, and up to as many empty ones that are spread over fewer than ten atoms. The optical permittivity is from r²SCAN in VASP.", "check_against_measurements": {"summary": "Barriers for holes were compared with 18 photoemission values from three groups, mostly of simple oxides on GaN. A change of insulator within one group's values was 0.63 eV off, against 1.03 eV for predicting no change, but among the metal oxides alone it was hardly better than predicting no change. Barriers for electrons failed the same check (1.6 eV off, no better than no change), and oxynitrides, the interface's own dipole and the other properties are unchecked.", "properties": {"barrier for holes": {"bar": "missed, with an error in a change of 0.63 eV, where 0.5 was allowed and predicting no change gives 1.03", "least_change_taken_as_resolved": "0.65 eV"}}, "failed": {"barrier for electrons": "an error in a change of 1.63 eV, against a bar of 0.50 and 1.60 for predicting no change"}}, "known_limit": "Against 12 measured cases on GaN and SiC, ten of this method's conduction edges were within about 0.8 eV, as often high as low. MgO's was about 3 eV too low, and that of an oxide of Al and Ti 1.5 eV too high. So a change in the barrier for electrons between insulators was no better than predicting none.", "caveats": ["By our own rule, a cell is partly crystallised if its cations' strongest Bragg peak is over half a perfect crystal's. Glassy ones have 0.15 to 0.4 of it, and some lie between.", "The hybrid's gaps of these glasses can miss those of real films by about 2 eV either way. Silica's is 9.9 eV against a measured 8.9 (Afanas'ev and Stesmans, 2000), and MgO's barriers on GaN are 2.3 eV for holes and 0.1 for electrons, against a measured 1.2 and 2.8 (Supardan and colleagues, 2019)."], "quench_ps": 14.1, "partly_crystallised": false, "density_g_cm3": 2.389, "optical_permittivity_zz": 2.53, "gap_ev": {"r2scan": 4.694, "hse06": 5.007, "dielectric_dependent_pbe0": 7.133, "dielectric_dependent_pbe0_with_vibrations": 6.563}, "cations": {"P": {"anions_around": 3.9, "median_bond_angstrom": 1.58}, "Si": {"anions_around": 4.05, "median_bond_angstrom": 1.643}}, "largest_force_left_ev_angstrom": 0.044, "structure_from_learned_potential": {"lattice_angstrom": [[11.901, 0.0, 0.0], [0.0, 11.901, 0.0], [0.0, 0.0, 11.901]], "sites_fractional": [["N", 0.7597, 0.8288, 0.0928], ["O", 0.1649, 0.8378, 0.6634], ["N", 0.4935, 0.1562, 0.4753], ["O", 0.1015, 0.8727, 0.1551], ["N", 0.9901, 0.4115, 0.4291], ["O", 0.6611, 0.1306, 0.2919], ["O", 0.1107, 0.6516, 0.1041], ["Si", 0.3284, 0.429, 0.7951], ["O", 0.5379, 0.2662, 0.138], ["O", 0.7781, 0.6286, 0.2804], ["O", 0.5532, 0.5386, 0.3546], ["N", 0.2768, 0.8166, 0.4767], ["O", 0.4418, 0.4878, 0.7599], ["N", 0.2884, 0.1173, 0.8494], ["Si", 0.4905, 0.8427, 0.3096], ["O", 0.4896, 0.4618, 0.0892], ["Si", 0.4396, 0.5237, 0.4318], ["P", 0.072, 0.7847, 0.764], ["O", 0.4075, 0.388, 0.4222], ["O", 0.2832, 0.5371, 0.1158], ["O", 0.2676, 0.1402, 0.6229], ["Si", 0.4999, 0.301, 0.4813], ["Si", 0.4116, 0.2165, 0.1313], ["P", 0.7243, 0.9401, 0.0236], ["Si", 0.3866, 0.0919, 0.5561], ["O", 0.9696, 0.749, 0.6816], ["P", 0.3289, 0.0469, 0.9502], ["O", 0.0449, 0.1889, 0.4913], ["O", 0.4123, 0.9574, 0.5777], ["P", 0.4095, 0.8332, 0.5339], ["P", 0.7615, 0.0799, 0.2143], ["P", 0.1512, 0.5275, 0.1148], ["O", 0.0195, 0.059, 0.3268], ["O", 0.5107, 0.7966, 0.8141], ["O", 0.9162, 0.4845, 0.223], ["O", 0.2638, 0.9935, 0.2374], ["P", 0.5251, 0.8948, 0.8849], ["O", 0.3194, 0.2999, 0.7502], ["N", 0.5881, 0.8858, 0.0065], ["O", 0.6629, 0.3701, 0.9971], ["Si", 0.7428, 0.3041, 0.4755], ["N", 0.7393, 0.2875, 0.6186], ["P", 0.6331, 0.7801, 0.0983], ["N", 0.7826, 0.9681, 0.908], ["N", 0.6184, 0.3209, 0.4068], ["P", 0.1506, 0.8514, 0.5337], ["O", 0.0819, 0.5777, 0.6142], ["O", 0.7289, 0.1443, 0.7853], ["N", 0.704, 0.0466, 0.1023], ["Si", 0.3591, 0.4393, 0.0571], ["P", 0.9685, 0.2695, 0.4188], ["P", 0.9958, 0.1449, 0.2226], ["P", 0.8834, 0.4898, 0.4821], ["N", 0.9532, 0.7066, 0.2473], ["N", 0.0248, 0.2719, 0.2884], ["O", 0.4022, 0.9454, 0.9156], ["O", 0.8487, 0.6068, 0.0651], ["Si", 0.5306, 0.4767, 0.6567], ["N", 0.0588, 0.7771, 0.4791], ["O", 0.2175, 0.4857, 0.7392], ["P", 0.8142, 0.213, 0.7106], ["Si", 0.7633, 0.4184, 0.6855], ["O", 0.1022, 0.4501, 0.0336], ["O", 0.7433, 0.953, 0.6892], ["O", 0.6639, 0.4226, 0.2045], ["O", 0.9151, 0.1534, 0.6745], ["Si", 0.8625, 0.7083, 0.3621], ["P", 0.1078, 0.5571, 0.7456], ["O", 0.3265, 0.4342, 0.9284], ["O", 0.1736, 0.7174, 0.2977], ["O", 0.1299, 0.4857, 0.2419], ["O", 0.0376, 0.2719, 0.868], ["O", 0.1216, 0.9794, 0.5128], ["Si", 0.6504, 0.4452, 0.3399], ["O", 0.3036, 0.0733, 0.4282], ["P", 0.5963, 0.382, 0.098], ["O", 0.8785, 0.4616, 0.6076], ["Si", 0.0156, 0.0532, 0.4638], ["N", 0.473, 0.99, 0.318], ["O", 0.3735, 0.7875, 0.2648], ["Si", 0.5778, 0.0728, 0.3877], ["O", 0.4006, 0.1162, 0.0387], ["O", 0.5944, 0.6663, 0.0754], ["O", 0.6657, 0.9932, 0.4574], ["O", 0.8026, 0.9785, 0.2903], ["N", 0.0846, 0.1104, 0.1338], ["Si", 0.1601, 0.9953, 0.1359], ["O", 0.3371, 0.6017, 0.3885], ["N", 0.8416, 0.3374, 0.785], ["P", 0.7201, 0.0055, 0.7976], ["N", 0.1294, 0.6718, 0.8059], ["Si", 0.0042, 0.6823, 0.5649], ["O", 0.2339, 0.9915, 0.0184], ["O", 0.8021, 0.8119, 0.4211], ["N", 0.6612, 0.5053, 0.6893], ["N", 0.8466, 0.2271, 0.4257], ["O", 0.3262, 0.3174, 0.1081], ["O", 0.0493, 0.8752, 0.8418], ["O", 0.507, 0.3466, 0.6087], ["Si", 0.0188, 0.4171, 0.2813], ["P", 0.3511, 0.0532, 0.3109], ["Si", 0.0843, 0.7467, 0.2015], ["P", 0.8719, 0.6071, 0.1841], ["O", 0.8968, 0.9961, 0.4943], ["P", 0.3302, 0.1711, 0.7374], ["N", 0.8672, 0.1571, 0.1948], ["N", 0.0065, 0.484, 0.7923], ["O", 0.584, 0.0009, 0.8292], ["O", 0.4725, 0.5559, 0.5584], ["O", 0.5909, 0.8197, 0.2235], ["O", 0.4454, 0.1341, 0.6894], ["Si", 0.7907, 0.9479, 0.4234], ["P", 0.9715, 0.3633, 0.8213], ["O", 0.3748, 0.1692, 0.2547], ["N", 0.9074, 0.6221, 0.4726], ["Si", 0.293, 0.7259, 0.3563], ["N", 0.7697, 0.4476, 0.4263], ["N", 0.4983, 0.798, 0.445]]}, "structure_after_r2scan": {"lattice_angstrom": [[11.953, 0.155, -0.126], [0.155, 11.912, 0.004], [-0.126, 0.004, 11.628]], "sites_fractional": [["N", 0.7571, 0.8227, 0.0965], ["O", 0.1614, 0.8363, 0.6758], ["N", 0.4951, 0.1593, 0.4749], ["O", 0.1007, 0.8719, 0.1477], ["N", 0.9867, 0.4102, 0.4322], ["O", 0.66, 0.1331, 0.2859], ["O", 0.1142, 0.6472, 0.1056], ["Si", 0.3347, 0.4416, 0.7956], ["O", 0.5354, 0.2629, 0.1355], ["O", 0.7776, 0.6304, 0.2705], ["O", 0.5505, 0.5373, 0.3465], ["N", 0.2757, 0.8162, 0.4868], ["O", 0.448, 0.496, 0.7634], ["N", 0.283, 0.1167, 0.8439], ["Si", 0.489, 0.8478, 0.308], ["O", 0.4872, 0.46, 0.0888], ["Si", 0.4431, 0.5242, 0.4308], ["P", 0.0691, 0.7748, 0.7761], ["O", 0.4089, 0.391, 0.4229], ["O", 0.2844, 0.5282, 0.1371], ["O", 0.273, 0.1677, 0.6194], ["Si", 0.5039, 0.3041, 0.4837], ["Si", 0.4112, 0.2144, 0.1204], ["P", 0.722, 0.9328, 0.0216], ["Si", 0.3875, 0.1053, 0.557], ["O", 0.9676, 0.747, 0.6881], ["P", 0.3275, 0.0423, 0.9446], ["O", 0.0454, 0.1887, 0.4963], ["O", 0.3972, 0.9638, 0.593], ["P", 0.3989, 0.8598, 0.5189], ["P", 0.7609, 0.0806, 0.207], ["P", 0.153, 0.523, 0.1287], ["O", 0.0195, 0.0599, 0.3268], ["O", 0.508, 0.799, 0.7949], ["O", 0.9155, 0.4848, 0.2188], ["O", 0.2605, 0.9955, 0.236], ["P", 0.5246, 0.8918, 0.8744], ["O", 0.3377, 0.3061, 0.775], ["N", 0.5862, 0.8781, 0.0003], ["O", 0.6526, 0.3626, 0.987], ["Si", 0.7453, 0.3037, 0.4773], ["N", 0.7438, 0.2868, 0.6235], ["P", 0.6331, 0.7755, 0.0967], ["N", 0.7797, 0.9501, 0.9023], ["N", 0.6195, 0.3214, 0.4071], ["P", 0.1432, 0.8523, 0.545], ["O", 0.0764, 0.5734, 0.6117], ["O", 0.7325, 0.1414, 0.7926], ["N", 0.7018, 0.044, 0.0944], ["Si", 0.3568, 0.4439, 0.055], ["P", 0.968, 0.2698, 0.4198], ["P", 0.9922, 0.1451, 0.2187], ["P", 0.8808, 0.4908, 0.4846], ["N", 0.9525, 0.7066, 0.2421], ["N", 0.023, 0.2714, 0.2872], ["O", 0.3997, 0.9412, 0.9041], ["O", 0.8534, 0.6055, 0.0521], ["Si", 0.5386, 0.4791, 0.6624], ["N", 0.0574, 0.7775, 0.4843], ["O", 0.2262, 0.4849, 0.7206], ["P", 0.8178, 0.2081, 0.7183], ["Si", 0.7695, 0.4162, 0.693], ["O", 0.1059, 0.4407, 0.0501], ["O", 0.7385, 0.96, 0.6776], ["O", 0.6648, 0.4158, 0.1994], ["O", 0.9171, 0.1443, 0.6825], ["Si", 0.8597, 0.709, 0.3554], ["P", 0.1117, 0.5474, 0.7424], ["O", 0.3164, 0.4715, 0.9274], ["O", 0.1708, 0.7251, 0.3006], ["O", 0.1273, 0.4905, 0.2591], ["O", 0.0417, 0.2582, 0.8882], ["O", 0.1214, 0.9801, 0.5195], ["Si", 0.6501, 0.4437, 0.3364], ["O", 0.3052, 0.078, 0.4276], ["P", 0.5928, 0.3767, 0.0928], ["O", 0.8779, 0.4652, 0.6135], ["Si", 0.0131, 0.0555, 0.4665], ["N", 0.4713, 0.9957, 0.3115], ["O", 0.3712, 0.7919, 0.2691], ["Si", 0.5787, 0.0773, 0.3815], ["O", 0.4036, 0.1065, 0.0351], ["O", 0.5949, 0.6616, 0.0789], ["O", 0.6654, 0.9938, 0.4525], ["O", 0.8051, 0.9807, 0.287], ["N", 0.0791, 0.1091, 0.1278], ["Si", 0.1565, 0.9944, 0.1291], ["O", 0.3388, 0.6054, 0.3911], ["N", 0.8516, 0.3319, 0.792], ["P", 0.7188, 0.0019, 0.7936], ["N", 0.1294, 0.6593, 0.8102], ["Si", 0.9996, 0.6824, 0.5668], ["O", 0.2348, 0.988, 0.0134], ["O", 0.8016, 0.8132, 0.418], ["N", 0.6674, 0.5047, 0.7002], ["N", 0.8481, 0.2269, 0.4247], ["O", 0.3282, 0.3139, 0.0794], ["O", 0.049, 0.8614, 0.8608], ["O", 0.5123, 0.3493, 0.6141], ["Si", 0.0172, 0.4164, 0.2826], ["P", 0.3481, 0.0594, 0.3054], ["Si", 0.0813, 0.7477, 0.1973], ["P", 0.8724, 0.6075, 0.1749], ["O", 0.8985, 0.9944, 0.4954], ["P", 0.3343, 0.1815, 0.7421], ["N", 0.8639, 0.1588, 0.1908], ["N", 0.0253, 0.4642, 0.7941], ["O", 0.5828, 0.9993, 0.824], ["O", 0.483, 0.5585, 0.5578], ["O", 0.5884, 0.8162, 0.2263], ["O", 0.4473, 0.1379, 0.6936], ["Si", 0.7916, 0.9494, 0.422], ["P", 0.9818, 0.3503, 0.8307], ["O", 0.3665, 0.1747, 0.2469], ["N", 0.904, 0.623, 0.471], ["Si", 0.2911, 0.7273, 0.3568], ["N", 0.7677, 0.4486, 0.4271], ["N", 0.4976, 0.8134, 0.4534]]}, "run_times": ["r²SCAN and HSE06 on the channel's crystal in our DFT code (4 atoms): 11 s on 16 vCPUs (Intel Xeon).", "melt, quench and vibrations of the glass with PET-MAD, 6 runs (118 atoms): 1,378 to 2,872 s each on 4 vCPUs (AMD EPYC, Intel Xeon).", "r²SCAN relaxation of the glass in our DFT code, 5 runs (118 atoms): 249 to 3,296 s each on 16 vCPUs (Intel Xeon).", "levels of the glass in our DFT code, once with HSE06 and twice with dielectric-dependent PBE0, 5 runs (118 atoms): 300 to 547 s each on 16 vCPUs (Intel Xeon).", "r²SCAN relaxation of the glass in our DFT code, with no result: 556 s on 16 vCPUs (Intel Xeon).", "melt and quench of the insulator on the channel with PET-MAD, 10 runs (300 atoms): 819 to 1,888 s each on 16 vCPUs (AMD EPYC, Intel Xeon).", "r²SCAN relaxation of the stack in our DFT code, 10 runs (390 atoms): 415 to 1,320 s each on 16 vCPUs (Intel Xeon)."]}